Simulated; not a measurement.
{"series": "Core levels after adsorption of compounds of Ga on α-quartz SiO₂(0001) with 9.7 geminal silanols per nm²", "what_changes": "the ligands", "about": "These values are gathered from the members' own records, and the series may have further members that aren't given here. A pair of members is compared in the methods that have both. The methods disagree on it if two put it in opposite orders, each by more than any stated margin, and it's otherwise too close to tell if one is within that margin. Signs are counted likewise. A percentage is null where the mean size is within the margin. Agreement between methods doesn't show that they're right.", "quantities": [{"quantity": "Ga 2p3/2 binding energy from the clean face's vacuum level, in eV", "methods_and_checks": ["Plane-wave PAW DFT in VASP 6.6.1, as the difference of total energies with and without a core hole, corrected on a surface for the hole's periodic images. Each functional takes the same structure, which r²SCAN+rVV10 in our DFT code relaxed, mostly from a learned potential's proposal. Each element's binding energies are tied to one measured line, so the functionals' agreement on their size shows little, and it's their changes between members that test them. The runs have a frozen core, and on our test molecules r²SCAN's 2p shifts of Al, Si, P and S were on average 6 to 7% larger than all-electron PySCF's, by up to 0.6 eV, and some metals' were off by as large a share or more. A small shift whose initial- and final-state parts nearly cancel can be off by a larger one. A member with unlike atoms of an element gives the sort that its note names. Unless the quantity names an element, that atom can be of another element from one member to the next, as the one that binds comes first. Outside metals each face has its own zero, its vacuum level, so a change of binding energy between faces includes that of their potentials, and spectra wouldn't show it as it stands. Members can differ in their site and coverage, and their own records have the known errors."], "members": [{"member": "GaCl3", "note": "2p3/2 of Ga in GaCl3, bonded to 3 Cl, and to O of the surface; its sort is unchecked against measurements", "r²SCAN": 1124.42, "HSE06": 1124.5, "PBEsol": 1124.15}, {"member": "GaMe3", "note": "2p3/2 of Ga in GaMe3, bonded to 3 C, and to O of the surface; its sort is unchecked against measurements", "r²SCAN": 1122.01, "HSE06": 1122.0, "PBEsol": 1121.87}], "agreement": {"margin": 0.1, "all methods": {"on_each_member's_sign": {"agree": 2, "disagree": 0}, "on_each_pair's_order": {"agree": 1, "disagree": 0}}, "HSE06 against r²SCAN": {"on_each_member's_sign": {"agree": 2, "disagree": 0}, "on_each_pair's_order": {"agree": 1, "disagree": 0}, "mean_difference": 0.035, "mean_absolute_difference_as_percent_of_the_mean_size": 0.0, "mean_absolute_difference_in_changes_between_members_as_percent_of_their_mean_size": 3.7}, "PBEsol against r²SCAN": {"on_each_member's_sign": {"agree": 2, "disagree": 0}, "on_each_pair's_order": {"agree": 1, "disagree": 0}, "mean_difference": -0.205, "mean_absolute_difference_as_percent_of_the_mean_size": 0.0, "mean_absolute_difference_in_changes_between_members_as_percent_of_their_mean_size": 5.4}}}, {"quantity": "shift from the substrate's own line, of a surface atom that the species has changed, in eV", "methods_and_checks": ["Plane-wave PAW DFT in VASP 6.6.1, as the difference of total energies with and without a core hole, corrected on a surface for the hole's periodic images. Each functional takes the same structure, which r²SCAN+rVV10 in our DFT code relaxed, mostly from a learned potential's proposal. Each element's binding energies are tied to one measured line, so the functionals' agreement on their size shows little, and it's their changes between members that test them. The runs have a frozen core, and on our test molecules r²SCAN's 2p shifts of Al, Si, P and S were on average 6 to 7% larger than all-electron PySCF's, by up to 0.6 eV, and some metals' were off by as large a share or more. A small shift whose initial- and final-state parts nearly cancel can be off by a larger one. A member with unlike atoms of an element gives the sort that its note names. Unless the quantity names an element, that atom can be of another element from one member to the next, as the one that binds comes first. Outside metals each face has its own zero, its vacuum level, so a change of binding energy between faces includes that of their potentials, and spectra wouldn't show it as it stands. Members can differ in their site and coverage, and their own records have the known errors."], "members": [{"member": "GaCl3", "note": "1s of surface O bonded to H and Si, and to Ga of the species; its sort is unchecked against measurements", "r²SCAN": 0.98, "HSE06": 0.99, "PBEsol": 0.9}, {"member": "GaMe3", "note": "1s of surface O bonded to H and Si, and to Ga of the species; its sort is unchecked against measurements", "r²SCAN": 0.32, "HSE06": 0.33, "PBEsol": 0.27}], "agreement": {"margin": 0.1, "all methods": {"on_each_member's_sign": {"agree": 2, "disagree": 0}, "on_each_pair's_order": {"agree": 1, "disagree": 0}}, "HSE06 against r²SCAN": {"on_each_member's_sign": {"agree": 2, "disagree": 0}, "on_each_pair's_order": {"agree": 1, "disagree": 0}, "mean_difference": 0.01, "mean_absolute_difference_as_percent_of_the_mean_size": 1.5, "mean_absolute_difference_in_changes_between_members_as_percent_of_their_mean_size": 0.0}, "PBEsol against r²SCAN": {"on_each_member's_sign": {"agree": 2, "disagree": 0}, "on_each_pair's_order": {"agree": 1, "disagree": 0}, "mean_difference": -0.065, "mean_absolute_difference_as_percent_of_the_mean_size": 10.0, "mean_absolute_difference_in_changes_between_members_as_percent_of_their_mean_size": 4.5}}}]}